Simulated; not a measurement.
{"formula": "La2RuAuC", "space_group": "P4/mmm", "property": "orbital make-up of the electronic states", "method": {"name": "r²SCAN, with Löwdin's projections of the states", "program": "our DFT code", "known_error": "In our tests on 61 crystals, our DFT code and VASP agreed within 0.05 eV on a centre and 1 point on a share nine times in ten, but another choice of orbitals often changes a share by 10 to 60% of itself, and typically moves a centre by 0.1 eV, or by 0.3 for an early metal's d and 0.7 for a metal's p."}, "notes": ["Our DFT code projects the states on free atoms' orbitals, made orthogonal by Löwdin's method, and our own script averages over energy, so counts and shares are approximate.", "A shell's centre is the mean energy of the middle 80% of its filled states, over all its element's atoms, and its marks are the means around their 10% and 90% points. Its count includes its share of the bonds, so a formally empty shell has one too.", "Energies are from the Fermi level, and states are counted down to −12 eV, or −17 for La 5d and C 2p. A shell may have gaps between its marks, so its centre is a mean and needn't be a level. Weight in a distant band can pull a mark far out, and the centre too.", "Densities of states are of both spins, and are converged to about 5%, except beside narrow peaks and in dips. Those at the Fermi level are averaged over about 0.1 eV, so beside a steep edge they take in its tail.", "The rest of the states lies in shells that aren't named, such as most elements' outer s, or in no orbital, as between the atoms. Most metals' empty p shells aren't projected on, so their neighbours' counts and shares take in part of that weight.", "The d shell of La is wide enough to take in part of the neighbours' states, so its weight in the filled states and at the Fermi level can be too high.", "The f shell of La is empty in the free atom, so its count is mixed in from other states, and its weight in the filled states and at the Fermi level depends much on the projection.", "These states are calculated without spin–orbit coupling, which would split Au 5d."], "structure": {"cell": {"a": 5.342, "c": 3.885}, "sites": [["La", "2e", 0, 0.5, 0.5], ["Ru", "1a", 0, 0, 0], ["Au", "1c", 0.5, 0.5, 0], ["C", "1b", 0, 0, 0.5]], "relaxed_in": "r²SCAN", "starting_structure": "a calculated one from the Alexandria database"}, "values": {"filled_shells": {"La 5d": {"electrons_per_atom": 2.0, "centre_eV": -2.43, "lower_mark_eV": -6.1, "upper_mark_eV": -0.4}, "La 4f": {"electrons_per_atom": 0.2, "centre_eV": -1.97, "lower_mark_eV": -5.0, "upper_mark_eV": -0.3}, "Ru 4d": {"electrons_per_atom": 7.1, "centre_eV": -2.14, "lower_mark_eV": -5.1, "upper_mark_eV": -0.9}, "Au 5d": {"electrons_per_atom": 9.6, "centre_eV": -4.63, "lower_mark_eV": -4.9, "upper_mark_eV": -4.2}, "C 2p": {"electrons_per_atom": 3.2, "centre_eV": -3.01, "lower_mark_eV": -5.2, "upper_mark_eV": -0.7}}, "states_at_the_fermi_level_per_eV_per_atom": 0.47, "mean_states_per_eV_per_atom_in_ranges_from_the_fermi_level": {"−1.5 to 0 eV": 0.8, "−0.3 to 0 eV": 0.49, "0 to 0.3 eV": 0.47, "0 to 1.5 eV": 0.69}, "shares_at_the_fermi_level_percent": {"La 5d": 46, "Ru 4d": 21, "C 2p": 8, "La 4f": 5, "Au 5d": 3, "the rest": 17}, "states_at_the_fermi_level_per_eV_per_atom_of_its_element": {"La 5d": 0.54, "La 4f": 0.057, "Ru 4d": 0.48, "Au 5d": 0.075, "C 2p": 0.18}}, "ground_state": {"method": "r²SCAN", "program": "our DFT code", "energy_above_hull_meV_per_atom": 27, "magnetic_order": "none"}, "notes_on_the_results": {"notes": ["Within 1.5 eV of the Fermi level the density of states, per eV and atom and averaged over about 0.1 eV, is highest (1.67) at the lower end of that range. Within 1.5 eV of the Fermi level it is lowest (0.43) at +0.35 eV."]}, "run_times": {"this_property": ["Our DFT code, r²SCAN single point with density of states (5 atoms, 441 k-points, 2,448-point k-mesh for the density of states): 24 s on 4 vCPUs (AMD EPYC)."]}}